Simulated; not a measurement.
{"formula": "La2BiH2I", "space_group": "P-3m1", "property": "spin–orbit splittings at the band edges", "method": {"name": "r²SCAN with spin–orbit coupling", "program": "dft", "known_error": "In our tests on 11 semiconductors with no atom heavier than tellurium, r²SCAN's split-off energies were typically 5% under the measured ones (in Carrier and Wei, arXiv:cond-mat/0403409), while its gaps are usually too narrow, and its spin splittings have had only one test against measurement (Sakano et al., arXiv:1205.3005)."}, "notes": ["The bands, and so the gap, were made self-consistent with spin–orbit coupling, with no atom moved.", "The crystal has an inversion, which with time reversal keeps every level twofold, so no band's spins are split.", "The remaining notes are on the crystal's structure and ground state.", "Without spin–orbit coupling, the gap in r²SCAN of a compound of Pb, Bi or Po can be far wider than the real one, as it is in PbTe and Bi₂Te₃.", "With spin–orbit coupling a gap in r²SCAN is usually too narrow, so it needn't be nearer the real one than the gap without."], "values": {"r²SCAN_gap_without_the_coupling_eV": 1.28, "r²SCAN_gap_with_the_coupling_eV": 0.95, "valence_top_at": "Γ", "conduction_bottom_at": "Γ", "valence_split_off_energy_eV": 1.31, "valence_spin_splitting_meV": 0, "valence_spin_splitting_coefficient_α_eV_Å": 0, "conduction_spin_splitting_meV": 0, "conduction_spin_splitting_coefficient_α_eV_Å": 0}, "structure": {"cell": {"a": 4.289, "c": 9.192}, "sites": [["La", "2d", "1/3", "2/3", 0.2288], ["Bi", "1a", 0, 0, 0], ["H", "2d", "1/3", "2/3", 0.746], ["I", "1b", 0, 0, 0.5]], "relaxed_in": "r²SCAN", "starting_structure": "a calculated one from the Alexandria database"}, "ground_state": {"method": "r²SCAN", "program": "dft", "energy_above_hull_meV_per_atom": 53, "magnetic_order": "none"}, "notes_on_the_results": {"notes": ["Without the coupling, the valence edge at Γ has three levels within 114 meV. With it, the second pair of levels there lies 62 meV lower than the first, and the third 1.35 eV lower. That fits one threefold level which the crystal field has split, with a split-off energy of 1.31 eV, though the levels' orbitals weren't examined.", "Without the coupling, the conduction edge isn't a threefold level that lies clear of the other bands, so it gets no split-off energy."]}, "run_times": {"this_property": ["r²SCAN+SOC single point with band energies (6 atoms, 81 k-points, with a search for the band edges over many further k-points): 6 s on 16 vCPUs (Intel Xeon)."]}}